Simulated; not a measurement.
{"material": "Re(0001) on AlPO₄(10−12) (berlinite structure)", "family": "metal films on oxides and halides", "design": {"metal": "Re(0001)", "substrate": "AlPO4(10-12)"}, "interface": "Re(0001) on AlPO₄(10−12) (berlinite structure)", "metal_structure": "hcp", "model": "A clean film on a clean face, at 0 K. It is strained to a common cell with at least six of its atoms to a layer, and never to a smaller one or a multiple of that, even where the two lattices match, so it usually meets the face at many different sites. The work of adhesion is the work to part them, or twice the metal's surface energy if that is less. The contact angle follows from it by the Young–Dupré equation.", "method": "r²SCAN+rVV10 with PAW, in the DFT code. The learned potential PET-MAD searched for the face's reconstruction and the film's placing, and DFT relaxed the lowest that it found, with the ceramic's lower half held and the film's outer layers rigid. There is no dipole correction. The search had left different reconstructions on the slab's top and its underside, and the film was laid on each. The first is the top's, and the second is the underside's, copied to the top. The work is counted from the more stable interface, which is the second, to the lower of the two bare slabs and of the two free films. The structures, the distances and the work before the sides relax are that interface's. The ceramic's surface energy is that of a slab with the lower of those two reconstructions on both sides, by r²SCAN+rVV10, with its own PAW datasets and a smooth cutoff centred on 540 eV. Each material's crystal, the ceramic's surface energy and the metal's were calculated once beforehand, and aren't among this design's timed runs. The crystals are from the DFT code, and a surface energy whose method isn't given above is from the DFT code.", "check_against_measurements": {"summary": "The work of adhesion was compared with published wetting, mostly read at second hand (Harding 1970, Ogino 1973, Li 1992, Gladkikh 2015, and others). Nearly all is of liquid drops, whose works were divided by 0.78, the median ratio of the liquids' measured tensions to the calculated surface energies. On 46 pairs, changes were 0.73 J/m² off, against 0.84 for predicting none, but changes of substrate alone were no better than predicting none, and Fe, Co and Ni on silica came out about 1 J/m² too low. So the least change is supported only for a change of metal. A single contact angle, fitted to all pairs, does better, at 0.60. Pairs that reacted in the laboratory were left out, though some are allowed here, such as Ti on MgO. The angle was not scored, and the height and the barrier are unchecked. Three pairs that were found later, on Y₂O₃ and BaTiO₃, were missed by 0.4 to 0.6 J/m², and leave those figures nearly as they are. Only 16 of the listed crystals were compared, so the rest are unchecked, as are films of Sb, Bi and compounds.", "properties": {"work of adhesion": {"bar": "missed, with an error in a change of 0.73 J/m² where at most 0.45 was allowed, and 73% of signs right where 80% were needed", "least_change_taken_as_resolved": "0.8 J/m²"}}, "failed": {"a work of adhesion's change between two substrates": "an error in a change of 0.68 J/m², against a bar of 0.45 and 0.60 for predicting no change"}}, "caution": "Some of these results are doubtful; see the notes after them.", "work_of_adhesion_J_per_m2": 0.94, "work_to_part_J_per_m2": 0.94, "work_to_part_before_sides_relax_J_per_m2": 1.65, "work_to_part_by_PET_MAD_J_per_m2": 0.82, "given_back_as_sides_relax_J_per_m2": {"film": 0.03, "ceramic": 0.68}, "contact_angle_degrees": 135, "metal_surface_energy_J_per_m2": 3.21, "ceramic_surface_energy_mean_of_both_faces_J_per_m2": 1.08, "first_layer_above_highest_ceramic_atom_angstrom": 1.92, "first_layer_to_nearest_ceramic_atom": {"Re–O": {"least_angstrom": 2.16, "mean_angstrom": 2.81, "film_atoms": 10, "film_atoms_near_the_least": 3, "near_means_within_angstrom": 0.35}, "Re–Al": {"least_angstrom": 2.77, "mean_angstrom": 3.57, "film_atoms": 10, "film_atoms_near_the_least": 3, "near_means_within_angstrom": 0.35}, "Re–P": {"least_angstrom": 3.33, "mean_angstrom": 3.7, "film_atoms": 10, "film_atoms_near_the_least": 6, "near_means_within_angstrom": 0.35}}, "in_the_top_angstrom_of_a_cell_of_the_bare_face": "5 O, for the reconstruction under the film", "area_angstrom2": 67.5, "film_principal_strains": [0.0261, 0.0025], "angle_as_laid_between_film_shortest_in_plane_bond_and_face_shortest_repeat_degrees": 29.4, "k_mesh": [5, 2, 1], "electron_barrier_with_HSE06_edges_eV": 2.81, "ceramic_HSE06_gap_on_its_mesh_eV": 7.84, "barrier_range_over_the_middle_atoms_eV": 0.48, "barrier_definition": "The bulk's HSE06 conduction edge, lined up on the electrostatic potential at the slab's middle atoms, less the slab's r²SCAN+rVV10 Fermi level. The range is the span of those atoms' line-ups. That span is between single sites of a thin, relaxed slab, and isn't the mean's error. In 173 test designs the innermost atoms alone moved the mean by at most about 0.25 eV.", "crystals": ["AlPO₄ is indexed in P3221, with a = 4.892 Å, c = 10.889 Å, as DFT relaxed it. It started from the Crystallography Open Database's entry 9006404, which PET-MAD relaxed first."], "structure_relaxed_by_PET_MAD": {"cell_angstrom": [[-1.635, 4.611, 0.0], [-13.004, -4.611, 0.0], [0.0, 0.0, 28.367]], "elements": ["O", "O", "Al", "P", "O", "O", "O", "O", "Al", "P", "O", "O", "O", "O", "P", "Al", "O", "O", "O", "O", "Al", "P", "O", "O", "O", "O", "Al", "P", "O", "O", "O", "O", "P", "Al", "O", "O", "O", "O", "Al", "P", "O", "O", "O", "O", "Al", "P", "O", "O", "O", "O", "P", "Al", "O", "O", "Re", "Re", "Re", "Re", "Re", "Re", "Re", "Re", "Re", "Re", "Re", "Re", "Re", "Re", "Re", "Re", "Re", "Re", "Re", "Re", "Re", "Re", "Re", "Re", "Re", "Re", "Re", "Re", "Re", "Re", "Re", "Re", "Re", "Re", "Re", "Re", "Re", "Re", "Re", "Re"], "positions_angstrom": [[-1.717, 0.103, 5.5], [-8.666, -0.375, 5.698], [-10.153, 0.272, 6.578], [-2.865, 0.334, 6.524], [-6.642, 1.108, 6.206], [-12.234, -3.357, 6.301], [-3.799, -0.872, 6.6], [-11.198, -1.119, 6.672], [-0.454, 0.154, 6.848], [-7.737, 0.216, 6.794], [-3.781, 1.554, 6.367], [-9.745, -3.112, 6.532], [-1.946, 0.547, 7.758], [-8.841, 1.001, 7.563], [-11.101, -2.605, 7.008], [-5.375, 2.04, 6.966], [-7.082, -0.817, 7.722], [-1.296, 3.596, 7.93], [-11.295, -2.778, 8.524], [-5.792, 1.951, 8.684], [-7.218, -1.161, 9.461], [-1.533, 3.453, 9.464], [-3.398, -0.469, 9.555], [-10.554, -0.31, 9.564], [-2.412, 2.233, 9.752], [-8.168, -2.576, 9.836], [-11.553, -1.703, 9.888], [-5.867, 2.903, 9.888], [-0.629, 0.097, 9.94], [-8.128, 0.204, 10.108], [-13.196, -1.271, 10.178], [-5.647, -1.243, 10.152], [-9.574, 0.61, 10.303], [-2.248, 0.602, 10.247], [-5.369, 2.135, 11.138], [-11.021, -2.388, 11.432], [-9.897, 0.553, 11.835], [-2.595, 0.653, 12.008], [-5.666, 1.919, 12.838], [-11.371, -2.547, 12.916], [-1.932, 2.923, 12.917], [-7.395, -1.431, 12.001], [-12.173, -3.815, 13.15], [-6.676, 0.535, 13.433], [-8.42, -2.658, 12.852], [-2.619, 1.584, 13.21], [-12.113, -1.331, 13.477], [-5.082, -1.334, 13.249], [-9.98, -2.619, 13.642], [-4.115, 1.801, 13.654], [-6.567, -0.98, 13.215], [-13.773, -0.79, 13.971], [-1.885, 0.971, 14.419], [-7.368, -1.933, 14.196], [-2.168, -0.152, 16.267], [-1.67, 2.483, 16.223], [-4.74, -1.102, 16.32], [-4.296, 1.681, 16.284], [-7.34, -2.045, 16.314], [-6.864, 0.723, 16.325], [-9.957, -2.963, 16.274], [-9.482, -0.223, 16.353], [-12.518, -3.904, 16.327], [-12.042, -1.158, 16.255], [-3.705, 0.11, 18.376], [-3.221, 2.868, 18.369], [-6.318, -0.819, 18.4], [-5.827, 1.956, 18.401], [-8.915, -1.759, 18.394], [-8.437, 1.028, 18.411], [-11.514, -2.664, 18.394], [-11.045, 0.095, 18.385], [-1.121, 1.021, 18.396], [-13.632, -0.831, 18.371], [-2.137, -0.213, 20.642], [-1.654, 2.553, 20.642], [-4.738, -1.135, 20.642], [-4.255, 1.631, 20.642], [-7.339, -2.057, 20.642], [-6.856, 0.709, 20.642], [-9.939, -2.979, 20.642], [-9.456, -0.213, 20.642], [-12.54, -3.901, 20.642], [-12.057, -1.135, 20.642], [-3.71, 0.094, 22.867], [-3.227, 2.861, 22.867], [-6.311, -0.828, 22.867], [-5.828, 1.938, 22.867], [-8.911, -1.75, 22.867], [-8.428, 1.016, 22.867], [-11.512, -2.672, 22.867], [-11.029, 0.094, 22.867], [-1.109, 1.016, 22.867], [-13.63, -0.828, 22.867]]}, "structure_relaxed_by_DFT": {"cell_angstrom": [[-1.635, 4.611, 0.0], [-13.004, -4.611, 0.0], [0.0, 0.0, 28.367]], "elements": ["O", "O", "Al", "P", "O", "O", "O", "O", "Al", "P", "O", "O", "O", "O", "P", "Al", "O", "O", "O", "O", "Al", "P", "O", "O", "O", "O", "Al", "P", "O", "O", "O", "O", "P", "Al", "O", "O", "O", "O", "Al", "P", "O", "O", "O", "O", "Al", "P", "O", "O", "O", "O", "P", "Al", "O", "O", "Re", "Re", "Re", "Re", "Re", "Re", "Re", "Re", "Re", "Re", "Re", "Re", "Re", "Re", "Re", "Re", "Re", "Re", "Re", "Re", "Re", "Re", "Re", "Re", "Re", "Re", "Re", "Re", "Re", "Re", "Re", "Re", "Re", "Re", "Re", "Re", "Re", "Re", "Re", "Re"], "positions_angstrom": [[-1.717, 0.103, 5.5], [-8.666, -0.375, 5.698], [-10.153, 0.272, 6.578], [-2.865, 0.334, 6.524], [-6.642, 1.108, 6.206], [-12.234, -3.357, 6.301], [-3.799, -0.872, 6.6], [-11.198, -1.119, 6.672], [-0.454, 0.154, 6.848], [-7.737, 0.216, 6.794], [-3.781, 1.554, 6.367], [-9.745, -3.112, 6.532], [-1.946, 0.547, 7.758], [-8.841, 1.001, 7.563], [-11.101, -2.605, 7.008], [-5.375, 2.04, 6.966], [-7.082, -0.817, 7.722], [-1.296, 3.596, 7.93], [-11.295, -2.778, 8.524], [-5.792, 1.951, 8.684], [-7.218, -1.161, 9.461], [-1.533, 3.453, 9.464], [-3.398, -0.469, 9.555], [-10.554, -0.31, 9.564], [-2.412, 2.233, 9.752], [-8.168, -2.576, 9.836], [-11.553, -1.703, 9.888], [-5.867, 2.903, 9.888], [-0.629, 0.097, 9.94], [-8.131, 0.207, 10.081], [-13.192, -1.263, 10.158], [-5.645, -1.23, 10.123], [-9.574, 0.611, 10.315], [-2.252, 0.6, 10.273], [-5.373, 2.135, 11.125], [-11.045, -2.512, 11.35], [-9.877, 0.542, 11.842], [-2.6, 0.621, 12.002], [-5.672, 1.946, 12.843], [-11.376, -2.567, 12.852], [-1.924, 2.897, 12.863], [-7.393, -1.457, 11.973], [-12.181, -3.812, 13.184], [-6.697, 0.558, 13.331], [-8.388, -2.683, 12.898], [-2.622, 1.575, 13.199], [-12.128, -1.32, 13.293], [-5.081, -1.293, 13.203], [-9.988, -2.585, 13.563], [-4.113, 1.821, 13.598], [-6.569, -0.96, 13.176], [-13.749, -0.829, 13.912], [-1.909, 0.946, 14.395], [-7.352, -1.88, 14.184], [-2.153, -0.131, 16.273], [-1.643, 2.562, 16.229], [-4.723, -1.074, 16.345], [-4.264, 1.717, 16.342], [-7.323, -2.014, 16.343], [-6.848, 0.746, 16.354], [-9.938, -2.936, 16.314], [-9.456, -0.178, 16.363], [-12.509, -3.888, 16.33], [-12.011, -1.126, 16.305], [-3.691, 0.135, 18.395], [-3.215, 2.907, 18.375], [-6.302, -0.79, 18.412], [-5.814, 1.987, 18.402], [-8.898, -1.726, 18.408], [-8.42, 1.061, 18.411], [-11.499, -2.635, 18.399], [-11.026, 0.134, 18.392], [-1.109, 1.051, 18.364], [-13.622, -0.794, 18.364], [-2.13, -0.165, 20.667], [-1.647, 2.601, 20.667], [-4.73, -1.087, 20.667], [-4.248, 1.679, 20.667], [-7.331, -2.009, 20.667], [-6.848, 0.757, 20.667], [-9.932, -2.931, 20.667], [-9.449, -0.165, 20.667], [-12.533, -3.854, 20.667], [-12.05, -1.087, 20.667], [-3.703, 0.142, 22.892], [-3.22, 2.908, 22.892], [-6.303, -0.78, 22.892], [-5.82, 1.986, 22.892], [-8.904, -1.702, 22.892], [-8.421, 1.064, 22.892], [-11.505, -2.624, 22.892], [-11.022, 0.142, 22.892], [-1.102, 1.064, 22.892], [-13.622, -0.78, 22.892]]}, "notes_on_the_results": {"warnings": ["The face's reconstructions come from short searches, so the film or the bare face may prefer yet another."]}, "run_times": ["search of a film's placings with PET-MAD (94 atoms): 137 s on 16 vCPUs (AMD EPYC).", "r²SCAN+rVV10 relaxation of a slab, 5 runs (40 to 94 atoms): 42 to 763 s each on 16 vCPUs (AMD EPYC, Intel Xeon).", "r²SCAN+rVV10 single point of a bare slab, 2 runs (54 atoms): 17 to 48 s each on 16 vCPUs (AMD EPYC, Intel Xeon).", "r²SCAN+rVV10 single point of a bare film in the DFT code, 2 runs (40 atoms): 29 to 64 s each on 16 vCPUs (AMD EPYC, Intel Xeon).", "r²SCAN+rVV10 single point of a joined cell, 2 runs (94 atoms): 53 to 121 s each on 16 vCPUs (AMD EPYC, Intel Xeon).", "r²SCAN+rVV10 single point of a crystal (18 atoms): 4 s on 16 vCPUs (AMD EPYC).", "HSE06 single point of a crystal (18 atoms): 16 s on 16 vCPUs (Intel Xeon).", "search of a film's placings with PET-MAD (94 atoms): 69 s on 16 vCPUs (AMD EPYC).", "r²SCAN+rVV10 relaxation of a joined cell (94 atoms): 358 s on 16 vCPUs (Intel Xeon).", "r²SCAN+rVV10 relaxation of a bare slab, 2 runs (54 atoms): 50 to 302 s each on 16 vCPUs (AMD EPYC, Intel Xeon).", "r²SCAN+rVV10 relaxation of a bare film in the DFT code, 2 runs (40 atoms): 124 to 134 s each on 16 vCPUs (AMD EPYC, Intel Xeon)."]}